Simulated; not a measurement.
{"formula": "CaH2P4O12", "space_group": "P2_1/c", "property": "relaxed structure and formation energy", "method": {"name": "r²SCAN", "program": "dft", "known_error": "On oxides and halides in our tests, it missed measured formation enthalpies by 0.07 eV per atom and volumes by 1% on average. Its competing phases and elements may have used any of our builds. Put on one zero, their energies agreed within 0.13 meV per atom in nine of ten, but about one magnetic run in fifty ended in another state."}, "notes": ["The hull is built from a list of measured and predicted phases of these elements, in the same method. Most of those were relaxed by a learned potential and then loosely by DFT, which in a few left the potential's cell as it was.", "A label such as P1 counts that element's sites, in the structure's order.", "The formation energy is relative to fcc Ca, H₂ molecules, black P (measured enthalpies usually start from red P or else from white P, which lies higher) and O₂ molecules.", "Our list of phases has no other structure of this formula, so none was compared.", "The gap in r²SCAN is typically 20 to 30% too narrow, by our tests."], "structure": {"cell": {"a": 5.71, "b": 9.687, "c": 8.859, "beta": 92.49}, "sites": [["Ca", "2a", 0, 0, 0], ["H", "4e", 0.1937, 0.0434, 0.331], ["P", "4e", 0.288, 0.7126, 0.8022], ["P", "4e", 0.3862, 0.2222, 0.4382], ["O", "4e", 0.1385, 0.6931, 0.3858], ["O", "4e", 0.1776, 0.1286, 0.396], ["O", "4e", 0.1883, 0.5859, 0.7274], ["O", "4e", 0.3276, 0.1314, 0.9565], ["O", "4e", 0.4217, 0.6949, 0.1824], ["O", "4e", 0.4998, 0.6549, 0.9121]], "relaxed_in": "r²SCAN", "before_relaxation": {"source": "a measured one from the Crystallography Open Database", "space_group": "P2_1/c", "cell": {"a": 5.686, "b": 9.676, "c": 8.844, "beta": 92.35}, "sites": [["Ca", "2a", 0, 0, 0], ["H", "4e", 0.188, 0.059, 0.345], ["P", "4e", 0.2866, 0.7137, 0.7998], ["P", "4e", 0.3876, 0.2223, 0.441], ["O", "4e", 0.1376, 0.6913, 0.3825], ["O", "4e", 0.1801, 0.1279, 0.4003], ["O", "4e", 0.1861, 0.5871, 0.7265], ["O", "4e", 0.328, 0.1318, 0.9577], ["O", "4e", 0.4205, 0.6949, 0.1794], ["O", "4e", 0.4984, 0.6569, 0.9093]]}}, "values": {"formation_energy_eV_per_atom": -2.29, "energy_above_hull_meV_per_atom": 0, "cohesive_energy_eV_per_atom": 5.15, "band_gap_eV": 6.6, "gap_is_direct": true, "least_direct_gap_eV": 6.6, "density_g_per_cm3": 2.43, "volume_Å3_per_atom": 12.88, "magnetic_order": "none", "dimensions_of_bonding": 3, "is_polar": false, "nearest_neighbours_Å": {"H–O": 1.01, "P–O": 1.47, "Ca–O": 2.28}, "neighbours": {"Ca": "6 O (2 at 2.28, 2 at 2.31 and 2 at 2.39 Å) [CaO₆ octahedron, angles 85 to 95°]", "H": "1 O at 1.01 Å, facing 1 O at 1.55 Å (O–H···O 174°)", "P1 and P2": "4 O at 1.47 to 1.62 Å", "O1, O3 and O4": "1 P at 1.47 to 1.50 Å and 1 Ca at 2.28 to 2.39 Å", "O2": "1 H at 1.01 Å and 1 P at 1.53 Å", "O5 and O6": "2 P at 1.59 to 1.62 Å (129 to 136° apart)"}, "lowest_mixture_of_other_formulas": [{"formula": "HPO3", "space_group": "Pbcm", "share_of_atoms": 0.526, "formation_energy_eV_per_atom": -1.88, "structure_is_from": "our own calculations"}, {"formula": "CaP2O6", "space_group": "Cc", "share_of_atoms": 0.474, "formation_energy_eV_per_atom": -2.721}], "energy_above_that_mixture_meV_per_atom": -11}, "measured": ["Measured at an unlisted temperature: a = 5.686 Å, b = 9.676 Å, c = 8.844 Å and β = 92.35° (Averbuch-Pouchot, Zeitschrift für anorganische und allgemeine Chemie, 1995; COD 1008730). The relaxed volume is 0.7% larger. In the measured cell, the relaxed fractional coordinates put every atom but H within 0.05 Å of its measured place, and every H within 0.20 Å. A measured place of H is often rough, above all where it was found with X-rays, which hardly see H and put it too near the atom that it is bonded to.", "Measured: volume 12.79 Å³/atom (diffraction)."], "notes_on_the_results": {"notes": ["DFT reaches this structure both by itself and after a learned potential has taken the relaxation's first steps. No distortion of lower symmetry was looked for, except any that an order of spins or orbitals brings, so the crystal may be unstable against one.", "Through its 6 O, Ca shares corners with 6 P. Through its 4 O, P1 shares corners with 2 Ca and 2 P (P–O–P 129 to 136°). Through its 4 O, P2 shares corners with 1 Ca and 2 P (P–O–P 129 to 136°).", "The relaxed crystal is itself among the listed phases, one from the Materials Project, and the Materials Project or the COD lists a sample in its space group.", "No moments survive from a start with parallel spins.", "The band gap is direct, at Γ."]}, "run_times": {"relaxation_and_ground_state": ["The learned potential PET-MAD, first guess at the structure, which DFT may not use (38 atoms): 21 s on 4 vCPUs (AMD EPYC).", "r²SCAN single point, 3 runs (38 atoms): from 13 s (24 k-points, spin-polarised) to 16 s (84 k-points) on 16 vCPUs (AMD EPYC), summing to 42 s.", "r²SCAN relaxation, 2 runs (38 atoms): 13 s (24 k-points, 6 steps) and 18 s (12 k-points, 10 steps) on 16 vCPUs (AMD EPYC).", "r²SCAN single point with band energies, 2 runs (38 atoms, 24 k-points): 13 s (bands at 5 k-points) and 26 s (bands at 75 k-points) on 16 vCPUs (AMD EPYC).", "Together these used 31 vCPU-minutes."]}}